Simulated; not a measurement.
{"formula": "YAgMo2O8", "space_group": "C2/m", "property": "relaxed structure and formation energy", "method": {"name": "r²SCAN", "program": "dft", "known_error": "On oxides and halides in our tests, it missed measured formation enthalpies by 0.07 eV per atom and volumes by 1% on average. Its competing phases and elements may have used any of our builds. Put on one zero, their energies agreed within 0.13 meV per atom in nine of ten, but about one magnetic run in fifty ended in another state."}, "notes": ["A learned potential took the relaxation's first steps, and DFT finished it. No distortion of lower symmetry was looked for, except any that an order of spins or orbitals brings, so the crystal may be unstable against one.", "The hull is built from a list of measured and predicted phases of these elements, in the same method. Most of those were relaxed by a learned potential and then loosely by DFT, which in a few left the potential's cell as it was.", "In our tests the cohesive energies of 22 transition metals missed by 0.4 eV per atom on average, and a compound carries its elements' errors in proportion.", "A label such as Mo1 counts that element's sites, in the structure's order.", "The formation energy is relative to fcc Ag, hcp Y (ferromagnetic in r²SCAN, unlike the real metal; the moments lower that metal by about 40 meV per Y atom), bcc Mo and O₂ molecules.", "Our list of phases has no other structure of this formula, so none was compared.", "r²SCAN puts Cu's and Ag's filled d levels too high, so such a compound's gap is typically 0.8 to 1.5 eV too narrow, and can close."], "values": {"formation_energy_eV_per_atom": -2.324, "energy_above_hull_meV_per_atom": 0, "cohesive_energy_eV_per_atom": 5.74, "band_gap_eV": 2.57, "gap_is_direct": true, "least_direct_gap_eV": 2.57, "density_g_per_cm3": 5.66, "volume_Å3_per_atom": 12.62, "magnetic_order": "none", "dimensions_of_bonding": 3, "is_polar": false, "nearest_neighbours_Å": {"Mo–O": 1.76, "Y–O": 2.27, "Ag–O": 2.32}, "neighbours": {"Ag": "8 O (2 at 2.32 to 2.36 and 6 at 2.71 to 2.86 Å, the nearest two 131° apart)", "Y": "8 O at 2.27 to 2.47 Å", "Mo1": "6 O (2 at 1.76, 2 at 1.87 and 2 at 2.26 Å) [MoO₆ octahedron, uneven bonds, angles 73 to 107°]", "Mo2": "6 O at 1.76 to 2.18 Å [MoO₆ octahedron, uneven bonds, angles 74 to 105°]", "O1": "1 Mo at 1.86 Å, 1 Ag at 2.32 Å and 2 Y at 2.47 Å", "O2": "3 Mo (1 at 1.95 and 2 at 2.26 Å) and 1 Ag at 2.36 Å", "O3 and O4": "1 Mo at 1.76 Å, 1 Y at 2.33 to 2.38 Å and 1 Ag at 2.71 to 2.74 Å", "O5": "2 Mo at 1.87 and 2.18 Å, 1 Y at 2.27 Å and 1 Ag at 2.86 Å"}, "shortest_distances_of_other_pairs_Å": {"Ag–Mo": 3.21, "Mo–Mo": 3.25, "Y–Mo": 3.47, "Ag–Ag": 3.58, "Ag–Y": 3.6}, "lowest_mixture_of_other_formulas": [{"formula": "Y2Mo3O12", "space_group": "C2/c", "share_of_atoms": 0.708, "formation_energy_eV_per_atom": -2.729, "structure_is_by_analogy": true}, {"formula": "Ag2MoO4", "space_group": "Fd-3m", "share_of_atoms": 0.292, "formation_energy_eV_per_atom": -1.314, "structure_is_from": "the Materials Project"}], "energy_above_that_mixture_meV_per_atom": -8}, "structure": {"cell": {"a": 9.849, "b": 10.728, "c": 7.231, "beta": 127.52}, "sites": [["Ag", "4i", 0.1862, 0, 0.5108], ["Y", "4g", 0, 0.1906, 0], ["Mo", "4h", 0, 0.3301, 0.5], ["Mo", "4i", 0.2979, 0, 0.0311], ["O", "4i", 0.0623, 0, 0.8713], ["O", "4i", 0.4773, 0, 0.6644], ["O", "8j", 0.0477, 0.2323, 0.352], ["O", "8j", 0.1708, 0.3703, 0.0879], ["O", "8j", 0.2243, 0.375, 0.75]], "relaxed_in": "r²SCAN", "before_relaxation": {"source": "a guess, made by putting other elements into another crystal's structure, and relaxing or resizing it with learned potentials", "space_group": "C2/m", "cell": {"a": 9.867, "b": 10.733, "c": 7.239, "beta": 127.53}, "sites": [["Ag", "4i", 0.1855, 0, 0.5053], ["Y", "4g", 0, 0.1894, 0], ["Mo", "4h", 0, 0.3287, 0.5], ["Mo", "4i", 0.3005, 0, 0.0321], ["O", "4i", 0.0647, 0, 0.8743], ["O", "4i", 0.4773, 0, 0.6659], ["O", "8j", 0.0483, 0.2309, 0.353], ["O", "8j", 0.1714, 0.3704, 0.0903], ["O", "8j", 0.223, 0.3747, 0.7485]]}}, "notes_on_the_results": {"notes": ["Through its 8 O, Ag shares faces with 2 Y, edges with 4 Mo, and corners with 2 Y and 4 Mo. Through its 8 O, Y shares faces with 2 Ag, edges with 1 Y and 2 Mo, and corners with 2 Ag and 6 Mo. Through its 6 O, Mo1 shares edges with 2 Ag and 3 Mo, and corners with 2 Ag and 4 Y. Through its 6 O, Mo2 shares edges with 2 Ag, 2 Y and 2 Mo, and corners with 2 Ag and 2 Y.", "The relaxed crystal is itself among the listed phases, one built by analogy with a form of YAgW₂O₈.", "No moments survive from a start with parallel spins.", "The band gap is direct, at Γ."]}, "run_times": {"relaxation_and_ground_state": ["The learned potential PET-MAD, first guess at the structure, which DFT may not use (24 atoms): 16 s on 4 vCPUs (AMD EPYC).", "r²SCAN single point, 2 runs (24 atoms): 9 s (5×5×5 k-mesh) and 13 s (36 k-points, spin-polarised) on 16 vCPUs (AMD EPYC).", "r²SCAN relaxation (24 atoms, 36 k-points, 7 steps): 16 s on 16 vCPUs (AMD EPYC).", "r²SCAN single point with band energies, 2 runs (24 atoms, 36 k-points): 6 s (bands at 19 k-points) and 13 s (bands at 82 k-points) on 16 vCPUs (AMD EPYC).", "Together these used 16 vCPU-minutes."]}}